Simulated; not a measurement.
{"formula": "Ba2S3", "space_group": "I4_1md", "property": "vacancy", "of": {"defect": "Ba vacancy", "site": ["Ba", "4a", 0, 0, 0.4003], "charge": 0}, "method": {"name": "r²SCAN+rVV10 supercell, relaxed in a fixed cell", "program": "dft", "known_error": "In 25 pure metals the vacancy's energy was 0.3 eV from the measured one on average and up to 1.1 eV off, and five vacancies other than O's in compounds with a gap were 0.2 to 1.1 eV too low; no alloy or metallic compound was checked, and of magnetic compounds only two oxides, whose O vacancies were 0.3 and 0.9 eV too high."}, "notes": ["It is in a supercell of 60 atoms that repeats every 12.4 Å.", "In the compound the chemical potential of Ba is at most its element's, and wherever it is lower, the vacancy costs less by as much.", "Only the neutral defect was calculated, though in a crystal with a gap a charged one may cost less.", "An element's sites are numbered in the order in which the structure lists them.", "The remaining notes are on the crystal's structure and ground state.", "The gap in r²SCAN+rVV10 is typically 20 to 30% too narrow, by our tests."], "values": {"formation_energy_with_its_atom_put_in_its_element_eV": 6.42, "element_as": "bcc Ba (space group Im-3m)", "change_of_net_moment_muB": 0.0}, "structure": {"cell": {"a": 5.949, "c": 16.089}, "sites": [["Ba", "4a", 0, 0, 0], ["Ba", "4a", 0, 0, 0.4003], ["S", "4a", 0, 0, 0.1978], ["S", "8b", 0, 0.3227, 0.8376]], "relaxed_in": "r²SCAN+rVV10", "starting_structure": "a calculated one from the Materials Project"}, "ground_state": {"method": "r²SCAN+rVV10", "program": "dft", "energy_above_hull_meV_per_atom": 39, "magnetic_order": "none"}, "notes_on_the_results": {"notes": ["Of the sites that DFT relaxed, the cheapest is Ba2. With no atom moved, it would take 7.77 eV in a run without spin, and perhaps far less with spin.", "Relaxing moves the nearest atoms: 9 S by between 1.70 Å inwards and 0.24 Å outwards. The distances that shorten by 0.4 Å or more, to under 3.6 Å, are 1 S–S from 3.88 to 2.12 Å and 1 S–S from 3.88 to 3.35 Å.", "The crystal's gap in r²SCAN+rVV10 is 1.80 eV, and the vacancy leaves no level deep in it, and no free electrons or holes.", "A learned potential (PET-OMat) gave DFT its first guesses. It also pushed the atoms around this vacancy to look for other minima, and the lowest that it reached in that way led DFT to the form that counts. Such a search can miss a still lower one. Eight further starting structures for DFT had a new bond between two of the vacancy's anions. Those gave no clearly lower form. Also relaxed: Ba1 from a starting structure with bonded anions, 0.27 eV higher (its largest move is S's 1.76 Å and its shortest new contact is S–S at 2.10 Å); Ba1 from a pushed guess, 0.32 eV higher (its largest move is S's 1.92 Å and its shortest new contact is S–S at 2.15 Å); Ba1 from its first guess, 0.42 eV higher (its largest move is Ba's 0.26 Å); Ba1 from a starting structure with bonded anions, 0.54 eV higher; Ba2 from a starting structure with bonded anions, 0.58 eV higher; Ba2 from a starting structure with bonded anions, 0.67 eV higher; Ba2 from its first guess, 0.72 eV higher."]}, "run_times": {"this_property": ["The learned potential PET-OMat, relaxations of a supercell with a vacancy (59 atoms, 2 defect positions): 83 s on 16 vCPUs (AMD EPYC).", "r²SCAN+rVV10 relaxation in a fixed cell, 14 runs (8 k-points): from 40 s to 3.2 min (both of those: 59 atoms, 13 steps) on 16 vCPUs, summing to 23 min.", "r²SCAN+rVV10 single point, 29 runs (59 atoms): from 11 s (8 k-points) to 2.0 min (8 k-points, spin-polarised) on 16 vCPUs, summing to 28 min.", "r²SCAN+rVV10 single point, 2 runs (10 atoms): 19 s (48 k-points) and 39 s (72 k-points) on 4 vCPUs (Intel Xeon).", "Together these used 14 vCPU-hours.", "Its runs, timed or not, include those on the perfect crystal, but not any shared ones behind its element's energy."]}}